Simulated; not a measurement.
{"material": "amorphous Si₀.₉Al₀.₁O₁.₉₅ on InGaAs₂", "family": "amorphous insulators on silicon, germanium and other cubic channels", "design": {"channel": "InGaAs2", "host": "Si", "guest": "Al", "share": 0.1, "nitrogen": 0}, "what": "one periodic stack of amorphous Si₀.₉Al₀.₁O₁.₉₅ and InGaAs₂(001), with two interfaces", "formula": "Al6Ga24In24As40O119Si49", "method": "A stack is periodic, with two abrupt interfaces on InGaAs₂(001), and has no native oxide, interlayer, hydrogen or fixed charge. Both of the channel's faces end in Ga and In. The insulator has just enough extra anions to take the electrons of the faces' cut bonds. The channel is an unstrained, ordered cell of eight atoms, and not a random alloy. The insulator was melted and quenched between the faces by the learned potential PET-MAD, with every mass set to 25 u, under restraints that keep the channel whole, its back bonds free of anions, the anions apart and the film unpolarised. Then r²SCAN relaxed it for up to about eight steps at one k-point, with the channel's inner planes held, and lined up the two sides by the potentials at their atoms. The insulator's edges are medians over 6 cells of the glass alone, which PET-MAD quenched and r²SCAN relaxed. They are from PBE0 with 1/ε∞ of exact exchange, in one snapshot of PET-MAD's zero-point and 300 K vibrations. The channel's edges are HSE06's at r²SCAN's lattice, with the valence edge raised as spin–orbit coupling raises r²SCAN's. The code is our DFT code, but for the channel's lattice and spin–orbit shift and the glass's ε∞, which are VASP's.", "check_against_measurements": {"summary": "This method failed its check, against internal photoemission from one group on 12 channels and photoemission from seven groups on silicon. Between channels, a change in the insulator's conduction edge over the channel's valence edge was 0.68 eV off (root mean square), where 0.5 was allowed and predicting no change gives 0.70. A change of insulator was 0.69 eV off for electrons, against 0.64, and 0.87 for holes, against 0.92. Without silica, both were about twice as far off as predicting no change. Against internal photoemission, the conduction edges of insulators other than silica lay 0.5 eV too low on silicon, on average, and 0.5 eV too high on germanium. Barriers for holes were 0.7 eV too high on average, and Al₂O₃'s and HfO₂'s on silicon 0.9 to 2.3 eV too high. Nine of the alloy channels weren't compared, SiGe among them. The channel's gap, which the barrier for electrons subtracts, is unchecked, as are the density, the permittivity and the bonds.", "properties": {}}, "caveats": ["The potential feels no long-range field, and it sets where the ions near the interface end up, and so the interface's dipole. Melting eight pairs again in r²SCAN moved their mean barriers by up to 0.7 eV, and the standard errors leave that out.", "A stack has a gap if r²SCAN gives it over 0.3 eV at its one k-point. The others are averaged in, and the mean is unsound if they are the majority.", "By our own rule, a cell is partly crystallised if its cations' strongest Bragg peak is over half a perfect crystal's. Glassy ones have 0.15 to 0.4 of it, and some lie between.", "The hybrid's gaps of these glasses can miss those of real films by about 2 eV either way. Silica's is 9.9 eV against a measured 8.9 (Afanas'ev and Stesmans, 2000)."], "this_stack": {"electron_barrier_ev": 4.304, "hole_barrier_ev": 4.49, "r2scan_gap_at_one_k_point_ev": 0.865}, "mean_of_all_stacks": {"electron_barrier_ev": 4.915, "hole_barrier_ev": 3.881, "percent_with_a_gap": 90.0}, "partly_crystallised": false, "strongest_bragg_peak_of_the_cations": 0.16, "mean_atom_of_the_channel_faces": {"bonds_to_insulator_anions": 1.938, "bonds_to_insulator_cations": 0.0, "bonds_along_the_face": 0.0, "share_with_under_four_bonds": 0.188}, "largest_force_left_ev_angstrom": 0.204, "quench_ps": 13.8, "structure_from_learned_potential": {"lattice_angstrom": [[11.782, 0.0, 0.0], [0.0, 11.782, 0.0], [0.0, 0.0, 34.668]], "sites_fractional": [["Ga", 0.0285, 0.9955, 0.4246], ["In", 0.2665, 0.2794, 0.4326], ["Ga", 0.0079, 0.5125, 0.4248], ["In", 0.2901, 0.7827, 0.4177], ["Ga", 0.4822, 0.0123, 0.4133], ["In", 0.7309, 0.1966, 0.4305], ["Ga", 0.5164, 0.462, 0.4246], ["In", 0.7923, 0.7776, 0.4534], ["As", 0.1129, 0.3724, 0.3844], ["As", 0.3695, 0.1458, 0.3772], ["As", 0.1189, 0.8665, 0.3775], ["As", 0.4143, 0.6293, 0.3853], ["As", 0.6402, 0.3542, 0.3823], ["As", 0.897, 0.1199, 0.3842], ["As", 0.6208, 0.8746, 0.3883], ["As", 0.8813, 0.6414, 0.3868], ["Ga", 0.0005, 0.2537, 0.3412], ["In", 0.2492, 0.0026, 0.3387], ["Ga", 0.9961, 0.743, 0.3393], ["In", 0.2604, 0.5011, 0.3473], ["Ga", 0.5032, 0.253, 0.3392], ["In", 0.7505, 0.9981, 0.3423], ["Ga", 0.5106, 0.7594, 0.341], ["In", 0.7614, 0.5071, 0.3426], ["As", 0.1151, 0.125, 0.2974], ["As", 0.385, 0.375, 0.2974], ["As", 0.1151, 0.625, 0.2974], ["As", 0.385, 0.875, 0.2974], ["As", 0.6151, 0.125, 0.2974], ["As", 0.885, 0.375, 0.2974], ["As", 0.6151, 0.625, 0.2974], ["As", 0.885, 0.875, 0.2974], ["Ga", 0.0, 0.0, 0.2549], ["In", 0.25, 0.25, 0.2549], ["Ga", 0.0, 0.5, 0.2549], ["In", 0.25, 0.75, 0.2549], ["Ga", 0.5, 0.0, 0.2549], ["In", 0.75, 0.25, 0.2549], ["Ga", 0.5, 0.5, 0.2549], ["In", 0.75, 0.75, 0.2549], ["As", 0.1151, 0.375, 0.2124], ["As", 0.385, 0.125, 0.2124], ["As", 0.1151, 0.875, 0.2124], ["As", 0.385, 0.625, 0.2124], ["As", 0.6151, 0.375, 0.2124], ["As", 0.885, 0.125, 0.2124], ["As", 0.6151, 0.875, 0.2124], ["As", 0.885, 0.625, 0.2124], ["Ga", 0.0, 0.25, 0.1699], ["In", 0.25, 0.0, 0.1699], ["Ga", 0.0, 0.75, 0.1699], ["In", 0.25, 0.5, 0.1699], ["Ga", 0.5, 0.25, 0.1699], ["In", 0.75, 0.0, 0.1699], ["Ga", 0.5, 0.75, 0.1699], ["In", 0.75, 0.5, 0.1699], ["As", 0.1151, 0.125, 0.1274], ["As", 0.385, 0.375, 0.1274], ["As", 0.1151, 0.625, 0.1274], ["As", 0.385, 0.875, 0.1274], ["As", 0.6151, 0.125, 0.1274], ["As", 0.885, 0.375, 0.1274], ["As", 0.6151, 0.625, 0.1274], ["As", 0.885, 0.875, 0.1274], ["Ga", 0.0016, 0.9983, 0.0888], ["In", 0.2438, 0.2583, 0.0842], ["Ga", 0.9939, 0.5052, 0.0855], ["In", 0.2499, 0.7499, 0.0828], ["Ga", 0.4967, 0.0004, 0.0871], ["In", 0.7507, 0.2526, 0.0869], ["Ga", 0.4999, 0.5024, 0.0861], ["In", 0.7487, 0.7506, 0.084], ["As", 0.1003, 0.3804, 0.041], ["As", 0.3852, 0.1269, 0.0438], ["As", 0.1102, 0.8855, 0.0438], ["As", 0.3747, 0.6102, 0.0397], ["As", 0.6394, 0.403, 0.0485], ["As", 0.8739, 0.1059, 0.0498], ["As", 0.6069, 0.8799, 0.0422], ["As", 0.8839, 0.6286, 0.0416], ["Ga", 0.9706, 0.24, 0.0098], ["In", 0.2167, 0.0371, 0.0035], ["Ga", 0.0081, 0.7479, 0.0014], ["In", 0.1976, 0.5303, 0.9944], ["Ga", 0.526, 0.2574, 0.0182], ["In", 0.7293, 0.0164, 0.0001], ["Ga", 0.4576, 0.7755, 0.0095], ["In", 0.7555, 0.531, 0.9887], ["Si", 0.373, 0.1037, 0.698], ["O", 0.7415, 0.2262, 0.9184], ["O", 0.2102, 0.2265, 0.5365], ["Si", 0.9447, 0.3072, 0.691], ["O", 0.8555, 0.5415, 0.7794], ["Si", 0.1038, 0.2185, 0.9366], ["Si", 0.4284, 0.8332, 0.9285], ["Al", 0.0241, 0.8654, 0.7554], ["Si", 0.5028, 0.1582, 0.8332], ["O", 0.2462, 0.9932, 0.5139], ["Si", 0.5798, 0.9061, 0.7117], ["O", 0.437, 0.9599, 0.7011], ["O", 0.7667, 0.749, 0.767], ["O", 0.835, 0.6912, 0.8374], ["Si", 0.5483, 0.2089, 0.7498], ["Si", 0.42, 0.5727, 0.9092], ["Al", 0.2676, 0.4872, 0.6026], ["O", 0.5363, 0.3491, 0.6265], ["O", 0.7804, 0.8318, 0.9083], ["O", 0.9241, 0.368, 0.7328], ["O", 0.506, 0.5352, 0.9442], ["O", 0.2416, 0.8686, 0.6758], ["O", 0.5714, 0.157, 0.7917], ["O", 0.6061, 0.1498, 0.8648], ["Si", 0.506, 0.3766, 0.8692], ["Si", 0.4828, 0.1473, 0.4866], ["Al", 0.2305, 0.089, 0.5525], ["O", 0.0828, 0.7836, 0.6336], ["O", 0.9786, 0.4075, 0.6624], ["O", 0.8272, 0.3498, 0.5264], ["O", 0.3624, 0.9409, 0.4433], ["Si", 0.8494, 0.3103, 0.5707], ["Si", 0.1031, 0.8619, 0.6701], ["O", 0.0357, 0.0363, 0.7372], ["Si", 0.3113, 0.5471, 0.5344], ["O", 0.9726, 0.0755, 0.5199], ["O", 0.0982, 0.1683, 0.9818], ["O", 0.3024, 0.5115, 0.9256], ["Al", 0.9338, 0.2034, 0.8224], ["O", 0.6389, 0.1775, 0.7154], ["O", 0.6524, 0.3851, 0.9605], ["O", 0.1131, 0.073, 0.5818], ["O", 0.9169, 0.1946, 0.5798], ["O", 0.8831, 0.1635, 0.7766], ["O", 0.0616, 0.6616, 0.5707], ["O", 0.1147, 0.605, 0.4471], ["O", 0.2257, 0.4425, 0.5517], ["O", 0.0238, 0.3212, 0.8205], ["O", 0.9258, 0.9692, 0.5847], ["Si", 0.9604, 0.6776, 0.5398], ["O", 0.0366, 0.3753, 0.524], ["Si", 0.9012, 0.064, 0.7478], ["O", 0.5006, 0.0598, 0.5224], ["Si", 0.854, 0.6725, 0.7929], ["Si", 0.269, 0.0178, 0.4697], ["Si", 0.0863, 0.6196, 0.7805], ["O", 0.4311, 0.3807, 0.6902], ["O", 0.4554, 0.5073, 0.8696], ["O", 0.9779, 0.9375, 0.8994], ["O", 0.5001, 0.2785, 0.4974], ["O", 0.9852, 0.7248, 0.7816], ["Si", 0.5138, 0.3989, 0.9513], ["O", 0.4071, 0.4888, 0.5082], ["Si", 0.744, 0.1498, 0.6857], ["O", 0.5747, 0.4122, 0.5508], ["Si", 0.8277, 0.8918, 0.5664], ["O", 0.4019, 0.7059, 0.911], ["O", 0.6533, 0.4351, 0.7017], ["O", 0.3858, 0.926, 0.8998], ["Si", 0.9228, 0.4343, 0.5072], ["O", 0.8345, 0.5653, 0.707], ["O", 0.815, 0.2388, 0.8482], ["O", 0.5462, 0.9967, 0.6003], ["O", 0.0434, 0.2111, 0.6931], ["Si", 0.8859, 0.9041, 0.9316], ["O", 0.312, 0.366, 0.6266], ["Al", 0.7391, 0.784, 0.8576], ["O", 0.8773, 0.9344, 0.7675], ["Si", 0.2555, 0.8083, 0.7848], ["O", 0.6376, 0.7057, 0.8839], ["Si", 0.348, 0.8346, 0.7002], ["Si", 0.8641, 0.0309, 0.4951], ["O", 0.5653, 0.8376, 0.94], ["O", 0.2103, 0.3706, 0.4782], ["O", 0.7283, 0.302, 0.5921], ["O", 0.9922, 0.2988, 0.9321], ["O", 0.6399, 0.1763, 0.9867], ["O", 0.8237, 0.0102, 0.9521], ["O", 0.7042, 0.0932, 0.6455], ["Si", 0.969, 0.4358, 0.924], ["O", 0.8747, 0.4924, 0.9488], ["O", 0.3837, 0.3961, 0.4164], ["O", 0.3327, 0.8366, 0.821], ["O", 0.1452, 0.887, 0.7814], ["O", 0.1589, 0.0595, 0.445], ["Si", 0.7438, 0.8819, 0.7774], ["O", 0.8637, 0.7616, 0.5576], ["O", 0.6432, 0.3698, 0.8677], ["O", 0.7342, 0.8932, 0.6015], ["Si", 0.7237, 0.5354, 0.6806], ["O", 0.4279, 0.1535, 0.7365], ["O", 0.954, 0.6073, 0.6325], ["O", 0.9191, 0.4135, 0.5912], ["O", 0.7899, 0.9482, 0.5251], ["O", 0.3517, 0.0759, 0.5806], ["Si", 0.7258, 0.2633, 0.9619], ["Si", 0.1697, 0.3442, 0.5207], ["Si", 0.5256, 0.4315, 0.7186], ["O", 0.4148, 0.7293, 0.6799], ["O", 0.1737, 0.5699, 0.6285], ["O", 0.2341, 0.6349, 0.5111], ["Si", 0.0527, 0.4315, 0.844], ["O", 0.0706, 0.9965, 0.6648], ["O", 0.5621, 0.1095, 0.4496], ["O", 0.1756, 0.4187, 0.8674], ["O", 0.1089, 0.1119, 0.9098], ["Si", 0.2029, 0.4263, 0.9121], ["O", 0.023, 0.7308, 0.5026], ["Si", 0.5216, 0.4128, 0.5072], ["O", 0.4061, 0.0664, 0.8369], ["Si", 0.7052, 0.2443, 0.873], ["Al", 0.325, 0.9506, 0.8538], ["O", 0.4755, 0.3314, 0.9132], ["O", 0.8231, 0.2576, 0.6772], ["Si", 0.6547, 0.9746, 0.6271], ["O", 0.2377, 0.0927, 0.7039], ["Si", 0.0671, 0.0221, 0.8757], ["O", 0.0667, 0.5457, 0.8187], ["Si", 0.4809, 0.0798, 0.5693], ["O", 0.4075, 0.1786, 0.661], ["O", 0.1436, 0.6881, 0.9904], ["O", 0.9995, 0.0867, 0.8428], ["O", 0.215, 0.3014, 0.9321], ["O", 0.3498, 0.1397, 0.4709], ["O", 0.3561, 0.5814, 0.5766], ["O", 0.6979, 0.6774, 0.9631], ["O", 0.5578, 0.7806, 0.7282], ["O", 0.4419, 0.3514, 0.9869], ["O", 0.8348, 0.2877, 0.9883], ["Si", 0.1419, 0.6922, 0.4816], ["O", 0.198, 0.8068, 0.466], ["O", 0.2089, 0.6753, 0.7821], ["Si", 0.9159, 0.5036, 0.7386], ["O", 0.5339, 0.3455, 0.7548], ["O", 0.3732, 0.8453, 0.9725], ["O", 0.9138, 0.952, 0.4595], ["O", 0.6582, 0.9507, 0.7476], ["O", 0.9179, 0.4421, 0.4612], ["O", 0.3302, 0.8172, 0.745], ["O", 0.9326, 0.8187, 0.9638], ["O", 0.0979, 0.4866, 0.9369], ["O", 0.6329, 0.6394, 0.6759], ["O", 0.9029, 0.5596, 0.5268], ["O", 0.0464, 0.5513, 0.7422], ["O", 0.7717, 0.4925, 0.6403], ["O", 0.4904, 0.5628, 0.7283], ["O", 0.8279, 0.0629, 0.7088], ["Si", 0.9065, 0.4805, 0.6307], ["Si", 0.9874, 0.0814, 0.5668], ["Si", 0.6674, 0.7518, 0.9263], ["O", 0.5396, 0.2014, 0.5745], ["Si", 0.419, 0.317, 0.6486], ["Si", 0.0746, 0.6554, 0.6168], ["O", 0.5918, 0.4657, 0.4715], ["O", 0.7854, 0.1332, 0.4811], ["O", 0.1804, 0.9614, 0.8632], ["O", 0.7139, 0.8894, 0.8223], ["Si", 0.5953, 0.32, 0.5849], ["O", 0.4502, 0.289, 0.8391], ["Si", 0.1004, 0.0876, 0.6976], ["O", 0.6282, 0.9086, 0.6688], ["O", 0.9604, 0.4571, 0.8783], ["O", 0.042, 0.8168, 0.7087], ["Si", 0.5233, 0.6715, 0.7019]]}, "structure_after_r2scan": {"lattice_angstrom": [[11.782, 0.0, 0.0], [0.0, 11.782, 0.0], [0.0, 0.0, 34.668]], "sites_fractional": [["Ga", 0.0196, 0.9921, 0.4194], ["In", 0.256, 0.2693, 0.4307], ["Ga", 0.007, 0.4832, 0.4265], ["In", 0.273, 0.7698, 0.4192], ["Ga", 0.4689, 0.006, 0.4148], ["In", 0.7183, 0.1947, 0.4321], ["Ga", 0.4962, 0.4606, 0.4248], ["In", 0.7935, 0.7916, 0.422], ["As", 0.1074, 0.3611, 0.3821], ["As", 0.3669, 0.1402, 0.3768], ["As", 0.1148, 0.8603, 0.3762], ["As", 0.4092, 0.63, 0.3864], ["As", 0.6279, 0.3516, 0.3847], ["As", 0.8903, 0.1266, 0.3854], ["As", 0.6145, 0.8782, 0.3855], ["As", 0.8883, 0.6233, 0.3851], ["Ga", 0.9957, 0.2477, 0.339], ["In", 0.2459, 0.9986, 0.3383], ["Ga", 0.9952, 0.742, 0.3371], ["In", 0.262, 0.4925, 0.3503], ["Ga", 0.5002, 0.2499, 0.3389], ["In", 0.7543, 0.0047, 0.341], ["Ga", 0.5034, 0.7512, 0.3396], ["In", 0.7492, 0.4972, 0.3426], ["As", 0.1151, 0.125, 0.2974], ["As", 0.385, 0.375, 0.2974], ["As", 0.1151, 0.625, 0.2974], ["As", 0.385, 0.875, 0.2974], ["As", 0.6151, 0.125, 0.2974], ["As", 0.885, 0.375, 0.2974], ["As", 0.6151, 0.625, 0.2974], ["As", 0.885, 0.875, 0.2974], ["Ga", 0.0, 0.0, 0.2549], ["In", 0.25, 0.25, 0.2549], ["Ga", 0.0, 0.5, 0.2549], ["In", 0.25, 0.75, 0.2549], ["Ga", 0.5, 0.0, 0.2549], ["In", 0.75, 0.25, 0.2549], ["Ga", 0.5, 0.5, 0.2549], ["In", 0.75, 0.75, 0.2549], ["As", 0.1151, 0.375, 0.2124], ["As", 0.385, 0.125, 0.2124], ["As", 0.1151, 0.875, 0.2124], ["As", 0.385, 0.625, 0.2124], ["As", 0.6151, 0.375, 0.2124], ["As", 0.885, 0.125, 0.2124], ["As", 0.6151, 0.875, 0.2124], ["As", 0.885, 0.625, 0.2124], ["Ga", 0.0, 0.25, 0.1699], ["In", 0.25, 0.0, 0.1699], ["Ga", 0.0, 0.75, 0.1699], ["In", 0.25, 0.5, 0.1699], ["Ga", 0.5, 0.25, 0.1699], ["In", 0.75, 0.0, 0.1699], ["Ga", 0.5, 0.75, 0.1699], ["In", 0.75, 0.5, 0.1699], ["As", 0.1151, 0.125, 0.1274], ["As", 0.385, 0.375, 0.1274], ["As", 0.1151, 0.625, 0.1274], ["As", 0.385, 0.875, 0.1274], ["As", 0.6151, 0.125, 0.1274], ["As", 0.885, 0.375, 0.1274], ["As", 0.6151, 0.625, 0.1274], ["As", 0.885, 0.875, 0.1274], ["Ga", 0.004, 0.9943, 0.0876], ["In", 0.244, 0.2569, 0.0835], ["Ga", 0.9971, 0.5014, 0.0842], ["In", 0.254, 0.7459, 0.0824], ["Ga", 0.4986, 0.9974, 0.0862], ["In", 0.7539, 0.2491, 0.0867], ["Ga", 0.5008, 0.5004, 0.0851], ["In", 0.7509, 0.7476, 0.0831], ["As", 0.1016, 0.3752, 0.0379], ["As", 0.383, 0.1211, 0.0433], ["As", 0.1082, 0.874, 0.042], ["As", 0.3765, 0.6069, 0.037], ["As", 0.6388, 0.3956, 0.047], ["As", 0.8743, 0.1009, 0.0482], ["As", 0.6066, 0.8748, 0.0402], ["As", 0.8841, 0.6213, 0.0406], ["Ga", 0.9704, 0.2328, 0.0071], ["In", 0.2164, 0.0271, 0.0031], ["Ga", 0.0065, 0.7368, 0.9978], ["In", 0.2007, 0.5254, 0.9907], ["Ga", 0.5238, 0.2492, 0.017], ["In", 0.7307, 0.0089, 0.9983], ["Ga", 0.4629, 0.7683, 0.0041], ["In", 0.7592, 0.5132, 0.9882], ["Si", 0.3566, 0.0763, 0.6955], ["O", 0.7343, 0.2097, 0.9162], ["O", 0.2095, 0.203, 0.5355], ["Si", 0.9317, 0.2821, 0.6878], ["O", 0.8386, 0.5195, 0.7747], ["Si", 0.0963, 0.1981, 0.9336], ["Si", 0.4175, 0.8107, 0.9261], ["Al", 0.0074, 0.8425, 0.7558], ["Si", 0.4928, 0.1356, 0.832], ["O", 0.2256, 0.9762, 0.5104], ["Si", 0.5631, 0.8794, 0.7077], ["O", 0.4187, 0.932, 0.6967], ["O", 0.7527, 0.7262, 0.7631], ["O", 0.8138, 0.6668, 0.8344], ["Si", 0.532, 0.1808, 0.7482], ["Si", 0.4137, 0.5531, 0.9058], ["Al", 0.242, 0.4605, 0.6021], ["O", 0.5208, 0.33, 0.6269], ["O", 0.7672, 0.8112, 0.9061], ["O", 0.9176, 0.3476, 0.7288], ["O", 0.5031, 0.5208, 0.94], ["O", 0.2203, 0.8313, 0.6716], ["O", 0.5584, 0.1291, 0.7897], ["O", 0.5979, 0.1277, 0.8628], ["Si", 0.4999, 0.3558, 0.8669], ["Si", 0.4692, 0.1374, 0.4869], ["Al", 0.2091, 0.0633, 0.5511], ["O", 0.0434, 0.7467, 0.6359], ["O", 0.961, 0.3777, 0.6565], ["O", 0.8017, 0.3165, 0.5205], ["O", 0.3465, 0.9299, 0.4418], ["Si", 0.8091, 0.2618, 0.5639], ["Si", 0.0806, 0.8301, 0.6697], ["O", 0.0208, 0.011, 0.7351], ["Si", 0.2836, 0.5243, 0.5343], ["O", 0.9585, 0.0278, 0.5119], ["O", 0.0953, 0.1539, 0.9791], ["O", 0.2997, 0.4865, 0.9228], ["Al", 0.9267, 0.1787, 0.8206], ["O", 0.6218, 0.151, 0.713], ["O", 0.6501, 0.3722, 0.9576], ["O", 0.0835, 0.057, 0.5764], ["O", 0.8686, 0.1397, 0.5683], ["O", 0.8744, 0.1444, 0.7741], ["O", 0.0417, 0.6564, 0.5676], ["O", 0.1096, 0.587, 0.4432], ["O", 0.1969, 0.419, 0.5505], ["O", 0.0187, 0.2947, 0.8189], ["O", 0.9131, 0.9211, 0.5761], ["Si", 0.9379, 0.6469, 0.5373], ["O", 0.0152, 0.3246, 0.523], ["Si", 0.888, 0.0409, 0.7469], ["O", 0.4866, 0.0521, 0.5231], ["Si", 0.8367, 0.6489, 0.7901], ["Si", 0.255, 0.0103, 0.4679], ["Si", 0.0704, 0.5977, 0.7775], ["O", 0.4122, 0.3564, 0.6896], ["O", 0.4488, 0.4864, 0.8662], ["O", 0.9643, 0.9138, 0.8954], ["O", 0.4898, 0.2697, 0.4946], ["O", 0.9686, 0.7015, 0.7804], ["Si", 0.5122, 0.3855, 0.9489], ["O", 0.3791, 0.4682, 0.5073], ["Si", 0.7307, 0.1248, 0.6851], ["O", 0.5493, 0.4006, 0.5512], ["Si", 0.8029, 0.8549, 0.5607], ["O", 0.3879, 0.6851, 0.9078], ["O", 0.6354, 0.4072, 0.7014], ["O", 0.385, 0.9031, 0.8959], ["Si", 0.9081, 0.3973, 0.5068], ["O", 0.8196, 0.537, 0.7013], ["O", 0.8065, 0.2125, 0.8456], ["O", 0.5352, 0.9988, 0.5989], ["O", 0.0282, 0.183, 0.6888], ["Si", 0.8736, 0.8856, 0.9287], ["O", 0.2945, 0.3426, 0.6256], ["Al", 0.7222, 0.7616, 0.8559], ["O", 0.8611, 0.9122, 0.7665], ["Si", 0.2406, 0.7869, 0.7827], ["O", 0.6244, 0.6831, 0.8833], ["Si", 0.3285, 0.8061, 0.6969], ["Si", 0.8432, 0.9923, 0.4895], ["O", 0.553, 0.8075, 0.9408], ["O", 0.1859, 0.3481, 0.477], ["O", 0.6829, 0.2464, 0.5811], ["O", 0.9864, 0.2805, 0.9295], ["O", 0.6367, 0.1653, 0.9849], ["O", 0.8124, 0.9946, 0.9477], ["O", 0.6986, 0.0672, 0.6442], ["Si", 0.9658, 0.418, 0.9217], ["O", 0.8734, 0.479, 0.9461], ["O", 0.362, 0.3982, 0.4138], ["O", 0.3218, 0.816, 0.8176], ["O", 0.1304, 0.8658, 0.7802], ["O", 0.1476, 0.0541, 0.4419], ["Si", 0.7266, 0.8576, 0.7747], ["O", 0.8302, 0.7223, 0.5521], ["O", 0.6367, 0.3473, 0.8634], ["O", 0.7107, 0.8735, 0.5955], ["Si", 0.7039, 0.5034, 0.6779], ["O", 0.4128, 0.1236, 0.7339], ["O", 0.9214, 0.5647, 0.6191], ["O", 0.8791, 0.3532, 0.5891], ["O", 0.7691, 0.909, 0.5183], ["O", 0.3261, 0.029, 0.579], ["Si", 0.7217, 0.2505, 0.9595], ["Si", 0.1522, 0.3145, 0.5201], ["Si", 0.5074, 0.4051, 0.7184], ["O", 0.3966, 0.7002, 0.6774], ["O", 0.1416, 0.541, 0.6252], ["O", 0.2081, 0.6128, 0.5108], ["Si", 0.046, 0.4073, 0.8415], ["O", 0.0523, 0.9655, 0.6626], ["O", 0.5489, 0.0987, 0.4502], ["O", 0.1711, 0.4027, 0.8635], ["O", 0.0924, 0.0908, 0.9069], ["Si", 0.1985, 0.4039, 0.9086], ["O", 0.9929, 0.6941, 0.4974], ["Si", 0.5003, 0.4035, 0.5071], ["O", 0.3949, 0.045, 0.8348], ["Si", 0.6975, 0.2222, 0.8709], ["Al", 0.3163, 0.9281, 0.8517], ["O", 0.474, 0.3142, 0.9114], ["O", 0.8076, 0.2339, 0.6761], ["Si", 0.6404, 0.9562, 0.6242], ["O", 0.2213, 0.0618, 0.7002], ["Si", 0.0566, 0.9981, 0.8733], ["O", 0.0525, 0.5178, 0.8139], ["Si", 0.4513, 0.0656, 0.5693], ["O", 0.3905, 0.1546, 0.659], ["O", 0.1339, 0.6752, 0.9797], ["O", 0.9924, 0.0585, 0.8385], ["O", 0.2093, 0.2763, 0.9261], ["O", 0.3379, 0.1283, 0.4699], ["O", 0.3288, 0.5562, 0.5764], ["O", 0.6962, 0.6571, 0.9622], ["O", 0.543, 0.7539, 0.724], ["O", 0.4402, 0.341, 0.9848], ["O", 0.8329, 0.2754, 0.9849], ["Si", 0.1206, 0.6705, 0.4802], ["O", 0.1739, 0.788, 0.4661], ["O", 0.1925, 0.6545, 0.779], ["Si", 0.9017, 0.4826, 0.7344], ["O", 0.5148, 0.3167, 0.7537], ["O", 0.3624, 0.8292, 0.9696], ["O", 0.8904, 0.9196, 0.4506], ["O", 0.6424, 0.924, 0.7435], ["O", 0.9095, 0.4165, 0.4608], ["O", 0.3118, 0.7954, 0.7418], ["O", 0.9207, 0.8046, 0.9619], ["O", 0.0955, 0.4647, 0.9334], ["O", 0.6127, 0.6073, 0.6726], ["O", 0.8974, 0.5181, 0.5296], ["O", 0.0301, 0.5356, 0.7378], ["O", 0.7452, 0.453, 0.6374], ["O", 0.4733, 0.5373, 0.7272], ["O", 0.8148, 0.0388, 0.7079], ["Si", 0.8774, 0.4375, 0.6249], ["Si", 0.9615, 0.0407, 0.5593], ["Si", 0.659, 0.7276, 0.9257], ["O", 0.4646, 0.2019, 0.574], ["Si", 0.4015, 0.2939, 0.6481], ["Si", 0.0434, 0.6266, 0.6132], ["O", 0.5681, 0.4646, 0.4723], ["O", 0.7694, 0.0985, 0.4767], ["O", 0.1721, 0.9386, 0.862], ["O", 0.6947, 0.8635, 0.8193], ["Si", 0.5572, 0.2986, 0.5829], ["O", 0.4422, 0.2671, 0.8374], ["Si", 0.0832, 0.0588, 0.6949], ["O", 0.6093, 0.8847, 0.6644], ["O", 0.9549, 0.4354, 0.8757], ["O", 0.0242, 0.7917, 0.7095], ["Si", 0.5056, 0.6429, 0.6994]]}, "definitions": "The barrier for holes is the channel's valence edge less the insulator's, and that for electrons is the insulator's conduction edge less the channel's. By our own rule, the glass's valence edge passes over one filled level for every 20 anions, which in oxides usually puts it 0.2 to 0.7 eV under the highest, and with nitrogen can put it further. Its conduction edge passes over up to as many empty levels that are spread over fewer than ten atoms.", "run_times": ["r²SCAN and HSE06 on the channel's crystal in our DFT code (8 atoms): 279 s on 16 vCPUs (AMD EPYC).", "melt, quench and vibrations of the glass with PET-MAD, 6 runs (118 atoms): 2,426 to 2,746 s each on 4 vCPUs (AMD EPYC).", "r²SCAN relaxation of the glass in our DFT code, 6 runs (118 atoms): 82 to 181 s each on 16 vCPUs (AMD EPYC, Intel Xeon).", "levels of the glass in our DFT code, once with HSE06 and twice with dielectric-dependent PBE0, 6 runs (118 atoms): 219 to 574 s each on 16 vCPUs (AMD EPYC, Intel Xeon).", "melt and quench of the insulator on the channel with PET-MAD, 10 runs (262 atoms): 736 to 3,142 s each on 16 vCPUs (AMD EPYC, Intel Xeon).", "r²SCAN relaxation of the stack in our DFT code, 10 runs (262 atoms): 263 to 1,569 s each on 16 vCPUs (AMD EPYC, Intel Xeon)."]}